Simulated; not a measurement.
{"formula": "Ba6As2PTe", "space_group": "P2_1/c", "property": "magnetic ground state among collinear orders", "method": {"name": "r²SCAN+rVV10", "program": "dft", "known_error": "On metals with no moment on V to Ni or in an f shell in our tests, it told rightly whether a magnet has a net moment or is an antiferromagnet in 4 of 7, gave moments to 7 of 18 that have no magnetic order, and made weak magnets' moments several times too large. Its competing phases and elements may have used any of our builds. Put on one zero, their energies agreed within 0.13 meV per atom in nine of ten, but about one magnetic run in fifty ended in another state."}, "notes": ["The moments are spins alone, and a site's is that within a sphere whose radius is about 0.4 of its atom's shortest bond.", "A label such as Ba3 counts that element's sites, in the structure's order.", "The values with spin–orbit coupling rest on a further run, with no atom moved and the spins started along c. All the others leave it out.", "The polarisation is averaged over about 0.1 eV."], "caution": "Some of these results are doubtful; see the notes after them.", "structure": {"cell": {"a": 7.944, "b": 8.794, "c": 14.255, "beta": 123.06}, "sites": [["Ba", "4e", 0.0814, 0.1955, 0.4166], ["Ba", "4e", 0.2185, 0.676, 0.4104], ["Ba", "4e", 0.4019, 0.0703, 0.2368], ["As", "4e", 0.1963, 0.0998, 0.7451], ["P", "2a", 0, 0, 0], ["Te", "2d", 0.5, 0, 0.5]], "relaxed_in": "r²SCAN+rVV10", "starting_structure": "a calculated one from the Alexandria database"}, "values": {"magnetic_order": "ferromagnetic", "kind_of_order_is_decided_in_this_method": false, "net_moment_μB_per_formula_unit": 0.95, "magnetisation_T": 0.027, "site_moments_μB": {"Ba3": 0.05}, "spin_polarisation_at_fermi_level_percent": 86, "with_spin_orbit": {"net_spin_moment_μB_per_formula_unit": 0.96}, "without_it_on_the_same_k_points": {"net_spin_moment_μB_per_formula_unit": 0.96}, "list_of_orders": [{"order": "parallel spins", "energy_meV_per_magnetic_atom": 0}, {"order": "no moments", "energy_meV_per_magnetic_atom": 23}]}, "ground_state": {"method": "r²SCAN+rVV10", "program": "dft", "energy_above_hull_meV_per_atom": 125}, "notes_on_the_results": {"notes": ["By their coarse meshes of k-points, the list's energies can be several meV off.", "The magnetic order is undecided, since a rougher run with opposed spins, which are slight within the atomic spheres, ended near or below parallel spins and wasn't followed up. The values are for the lowest of the other states. DFT often gives a metal weak moments that the real one lacks, so this one's may not be real.", "No state is clearly lower than this one, of those found from seven collinear starts. The list's distances and energies, per magnetic atom, are from rougher runs with fewer k-points, on the structure relaxed from parallel spins. With the two compared states relaxed and with the full k-points, the best other state lies 17.9 meV per magnetic atom higher. Most of the moment lies outside the spheres of the atoms that count as magnetic, so these energies aren't couplings between those atoms' spins. One rougher run, whose opposed spins are slight within the atomic spheres, ended 0.5 meV per magnetic atom below parallel spins, and isn't counted among the other states. So parallel spins may lead by less or not at all. The atoms that count as magnetic here are 1/3 of the Ba.", "It isn't a half-metal: the minority spin has a gap of 1.08 eV, but the Fermi level lies 0.23 eV above it."]}}